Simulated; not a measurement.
{"formula": "Sc2Pd2Si3", "space_group": "Cmcm", "property": "electric field gradients and quadrupole couplings", "method": {"name": "r²SCAN", "program": "our DFT code", "known_error": "In our tests on 74 crystals, 83 quadrupole couplings of various elements lay typically 10% from the measured ones, and within 25% four times in five, though small ones can be far off."}, "notes": ["The gradients are for atoms at rest. Vzz is the tensor's principal value of largest size. A coupling is the size of eQVzz/h, for the isotope's tabulated quadrupole moment Q (Stone, IAEA, INDC(NDS)-0833, 2021). A site's number counts its element's sites in the structure's order.", "The gradient at Pd is what is left of large parts that cancel. In our repeats of gradients over 0.3 × 10²¹ V/m² that passed our other checks, our DFT code's and VASP's sizes differed by over a quarter at 3 of 36 sites of Pd and 12 of 55 of Pt."], "caution": "Some of these results are doubtful; see the notes after them.", "values": {"sites": {"Sc1": {"Vzz_1e21_V_per_m2": -0.93, "asymmetry": 0.08, "Vzz_axis": "along b (towards a neighbouring Si)", "isotope": "45Sc", "quadrupole_coupling_size_MHz": 4.97, "highest_NQR_line_MHz": 1.07}, "Sc2": {"Vzz_1e21_V_per_m2": 0.95, "asymmetry": 0.31, "Vzz_axis": "along c", "isotope": "45Sc", "quadrupole_coupling_size_MHz": 5.04, "highest_NQR_line_MHz": 1.07}, "Pd": {"Vzz_1e21_V_per_m2": -3.97, "asymmetry": 0.06, "isotope": "105Pd", "quadrupole_coupling_size_MHz": 63.3, "highest_NQR_line_MHz": 19.0}, "Si1": {"Vzz_1e21_V_per_m2": -2.13, "asymmetry": 0.96}, "Si2": {"Vzz_1e21_V_per_m2": 2.11, "asymmetry": 0.24}}}, "structure": {"cell": {"a": 3.96, "b": 17.057, "c": 6.791}, "sites": [["Sc", "4c", 0, 0.0524, 0.25], ["Sc", "4c", 0, 0.8477, 0.25], ["Pd", "8f", 0, 0.3085, 0.5475], ["Si", "4c", 0, 0.2253, 0.25], ["Si", "8f", 0, 0.4397, 0.0738]], "relaxed_in": "r²SCAN", "starting_structure": "a calculated one from the Alexandria database"}, "ground_state": {"method": "r²SCAN", "program": "our DFT code", "energy_above_hull_meV_per_atom": 30, "magnetic_order": "none"}, "notes_on_the_results": {"notes": ["At Pd, Si1 and Si2, a coarser mesh of k-points may change the gradient by up to a quarter, or by 0.04 × 10²¹ V/m² where it is small.", "Where the asymmetry is near 1, Vzz's sign and axis say little."]}, "run_times": {"this_property": ["Our DFT code, r²SCAN single point with electric field gradients, 2 runs (14 atoms): 8 s (400 k-points) and 17 s (864 k-points) on 16 vCPUs (AMD EPYC)."]}}